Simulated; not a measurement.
{"formula": "Sr3NF3", "space_group": "Pm-3m", "property": "surface energy and band edges", "of": {"face": "(1 1 0)", "termination": "half a plane of Sr2F2, with SrNF at 1.82 Å beneath it as cut"}, "method": {"name": "r²SCAN on a slab, with HSE06 for the band edges that are marked so", "program": "dft", "known_error": "In our tests on ten faces, ionisation energies were on average 0.4 eV off in HSE06 and 0.8 in r²SCAN, and up to 1.1 and 1.7 too low (MgO), and seven faces' affinities 0.3 and 0.4 eV off on average, and up to 0.9 and 1.2; the surface energy is untested."}, "notes": ["The band edges are the crystal's own, and leave out the face's states in the gap.", "The cut leaves half of one plane on each side, and a face that ends in a whole plane can have very different values.", "The cut breaks 10.7 Sr–F (2.57 Å) and 5.3 Sr–N (2.57 Å) bonds per nm², for the two new faces together.", "The slab is bare and stoichiometric. A learned potential (PET-OMat) chose its cut and starting positions, from which r²SCAN relaxed it, with its middle held. A reconstruction may have been missed.", "The remaining notes are on the crystal's structure and ground state.", "The gap in r²SCAN is typically 20 to 30% too narrow, by our tests."], "caution": "Some of these results are doubtful; see the notes after them.", "values": {"surface_energy_J_per_m2": 0.61, "ionisation_energy_eV": 1.42, "electron_affinity_eV": -0.1, "ionisation_energy_hse06_eV": 1.76, "electron_affinity_hse06_eV": -0.5, "gap_at_face_eV": 0.61, "empty_surface_states_below_conduction_bottom_eV": 0.91, "tensile_surface_stress_averaged_over_directions_N_per_m": 0.4, "outer_atoms_move_out_from_slab_middle_A": {"Sr": -0.23, "F": 0.01}}, "structure": {"cell": {"a": 5.144}, "sites": [["Sr", "3c", 0, 0.5, 0.5], ["N", "1b", 0.5, 0.5, 0.5], ["F", "3d", 0.5, 0, 0]], "relaxed_in": "r²SCAN", "starting_structure": "a guess, made by putting other elements into another crystal's structure, and relaxing or resizing it with learned potentials", "slab": {"atoms": 42, "thickness_A": 21.8, "surface_cell": {"a": 5.14, "b": 7.27, "gamma": 90.0}}}, "ground_state": {"method": "r²SCAN", "program": "dft", "energy_above_hull_meV_per_atom": 86, "magnetic_order": "none"}, "notes_on_the_results": {"notes": ["The ionisation energy lies outside the usual range, so it may be wrong.", "The lowest of the face's empty states lies only 0.81 eV under the vacuum level, and so may reach well outside the face."]}, "run_times": {"this_property": ["The learned potential PET-OMat, first guess at the structure, which DFT may not use (7 atoms): 11 s on 4 vCPUs (AMD EPYC).", "The learned potential PET-OMat, screening and relaxations of candidate slabs, 3 runs (at most 128 atoms): from 53 s (1 face) to 3.4 min (7 faces) on 16 vCPUs (AMD EPYC), summing to 5.3 min.", "r²SCAN single point, 14 runs: from 5 s (7 atoms, 80 k-points) to 78 s (35 atoms, 8 k-points, cell with vacuum) on 4 vCPUs (Intel Xeon), summing to 7.3 min.", "r²SCAN single point, 12 runs (cell with vacuum): from 28 s (35 atoms, 8 k-points) to 3.3 min (56 atoms, 55 k-points) on 16 vCPUs, summing to 14 min.", "r²SCAN relaxation in a fixed cell, 10 runs (cell with vacuum): from 12 s (28 atoms, 16 k-points, 5 steps) to 5.0 min (112 atoms, 6 k-points, 5 steps) on 16 vCPUs, summing to 13 min.", "r²SCAN single point with band energies, 5 runs (cell with vacuum): from 29 s (28 atoms, 36 k-points, bands at 17 k-points) to 5.7 min (112 atoms, 9 k-points, bands at 12 k-points) on 16 vCPUs (Intel Xeon), summing to 13 min.", "r²SCAN single point with band energies, 2 runs (7 atoms, bands at 1 k-point): 4 s (5×5×5 k-mesh) and 5 s (54 k-points) on 4 vCPUs (Intel Xeon).", "HSE06 single point, 6 runs: from 9 s (7 atoms, 5×5×5 k-mesh) to 8.0 min (70 atoms, 4 k-points, cell with vacuum) on 16 vCPUs, summing to 16 min.", "Together these used 17 vCPU-hours.", "These runs were for 5 cuts of its faces together."]}}